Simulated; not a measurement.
{"formula": "CsSb2", "space_group": "C2/m", "property": "effective masses", "method": {"name": "r²SCAN+rVV10 without spin–orbit coupling or phonons, as the bare bands' conductivity masses, averaged over each edge's carriers at 300 K", "program": "The DFT code and BoltzTraP2 26.3.1"}, "notes": ["A carrier's mass is the harmonic mean over directions.", "The distance to the next band is the least at one k-point, among the states within 0.1 eV of the edge.", "Coordinates of k are in the reciprocal axes of the conventional cell."], "caution": "Some of these results are doubtful; see the notes after them.", "structure": {"cell": {"a": 16.713, "b": 4.261, "c": 7.396, "beta": 115.26}, "sites": [["Cs", "4i", 0.1236, 0, 0.4956], ["Sb", "4i", 0.1893, 0, 0.0612], ["Sb", "4i", 0.4407, 0, 0.0991]], "relaxed_in": "r²SCAN+rVV10", "starting_structure": "a calculated one from the Alexandria database"}, "values": {"electron_mass_mₑ": 0.21, "electron_masses_by_direction_mₑ": {"along a": 0.12, "along b": 0.18, "normal to the ab plane": 7.7}, "electron_density_of_states_mass_mₑ": 0.9, "effective_density_of_conduction_states_at_300_K_per_cm3": 2.1e+19, "conduction_bottom_at": "near k = (0, 0.26, 0.02)", "distance_to_the_next_conduction_band_eV": 0.42, "hole_mass_mₑ": 0.37, "hole_masses_by_direction_mₑ": {"along b": 0.19, "at 8° from a": 0.4, "at 8° from the normal to the ab plane": 2.3}, "hole_density_of_states_mass_mₑ": 1.9, "effective_density_of_valence_states_at_300_K_per_cm3": 6.5e+19, "valence_top_at": "near k = (1, 0.08, 0)", "distance_to_the_next_valence_band_eV": 0.65}, "ground_state": {"method": "r²SCAN+rVV10", "program": "dft", "energy_above_hull_meV_per_atom": 39, "magnetic_order": "none"}, "notes_on_the_results": {"notes": ["The gap of these bands, 0.15 eV, is well under HSE06's with spin–orbit coupling, 0.32, so a light band's mass is probably too light.", "The remaining notes are on the crystal's structure and ground state.", "The crystal lies 39 meV per atom above another structure of this formula, one built by analogy with a form of RbSb₂, in space group C2/m too but with its atoms arranged differently.", "In r²SCAN+rVV10, a gap as narrow as this crystal's is often half the real one, or less."], "on_the_method": {"known_error": "These bands' gap is far from HSE06's, which our tests don't cover, and a light band's mass can then be off by a factor of two or more."}}, "run_times": {"this_property": ["r²SCAN+rVV10 single point with band energies, 5 runs (6 atoms, 120 k-points): from 6 s (bands at 72 k-points) to 18 s (bands at 320 k-points) on 16 vCPUs, summing to 58 s.", "r²SCAN+rVV10 single point with band energies, 2 runs (6 atoms, 120 k-points): 11 s (bands at 21 k-points) and 11 s (bands at 2 k-points) on 4 vCPUs (Intel Xeon).", "BoltzTraP2, band interpolation and Boltzmann transport (6 atoms, 2 bands, 586 irreducible k-points): 24 s on 4 vCPUs (AMD EPYC).", "Together these used 19 vCPU-minutes."]}}